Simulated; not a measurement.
{"formula": "AgCuScF6", "space_group": "C2/c", "property": "band gap and magnetic moments under pressure", "method": {"name": "r²SCAN, from cells of slightly less and more volume with the shape and atoms relaxed, at 0 K", "program": "dft", "known_error": "In our tests of r²SCAN on nine mostly stiff crystals without moments, the gap's dE/d ln V was on average 1.0 eV from the measured one and its dE/dP 7 meV per GPa, though a soft crystal's error per GPa can be many times that, and those tests say nothing of a magnet's slopes."}, "notes": ["The remaining notes are on the crystal's structure and ground state.", "r²SCAN can choose the wrong magnetic order, or give one to a crystal that really has none."], "caution": "The crystal's structure or ground state is in some doubt; see the notes after the results.", "values": {"gap_slope_with_pressure_meV_per_GPa": -74.3, "gap_slope_with_log_volume_eV": 2.73, "least_direct_gap_slope_with_log_volume_eV": 2.54, "log_moment_slope_with_log_volume": 0.21, "hydrostatic_bulk_modulus_GPa": 36.8}, "structure": {"cell": {"a": 5.603, "b": 9.138, "c": 10.1, "beta": 91.35}, "sites": [["Ag", "4a", 0, 0, 0], ["Cu", "4e", 0, 0.3321, 0.25], ["Sc", "4e", 0, 0.6704, 0.25], ["F", "8f", 0.1294, 0.491, 0.3542], ["F", "8f", 0.1575, 0.1879, 0.8695], ["F", "8f", 0.1822, 0.1855, 0.3462]], "relaxed_in": "r²SCAN", "starting_structure": "a calculated one from the Alexandria database"}, "ground_state": {"method": "r²SCAN", "program": "dft", "energy_above_hull_meV_per_atom": 60, "band_gap_eV": 1.06, "magnetic_order": "antiferromagnetic", "kind_of_order_is_decided_in_this_method": false}, "notes_on_the_results": {"notes": ["With 2% less and more volume (steps of 0.02 in ln V), and the shape and atoms relaxed, in the same magnetic order, the pressure changes by +0.78 and −0.69 GPa, which is a bulk modulus of 36.8 GPa. Each 1% of volume changes a by 0.15%, b by −0.01% and c by 0.86%, and the angles too.", "The r²SCAN gap changes by −53 meV when squeezed and by +57 meV when stretched, so dE/d ln V is 2.73 eV and dE/dP is −74.3 meV per GPa.", "The least direct gap changes by −49 meV when squeezed and by +53 meV when stretched, so its dE/d ln V is 2.54 eV and its dE/dP is −69.1 meV per GPa.", "The integral of the spin density's size, which is 0.12 μB per atom, changes by −0.42% when squeezed and by +0.40% when stretched, so d ln m/d ln V is 0.21.", "The remaining notes are on the crystal's structure and ground state.", "The crystal's relaxation began in space group P-31c with 18 atoms in the primitive cell, and didn't keep that symmetry.", "The magnetic order is undecided, since the lowest states are too close to rank with confidence.", "The gap depends on the order: in r²SCAN and on the same k-points, another state, with a net moment of 1.0 μB per formula unit, has a gap that is 0.08 eV narrower.", "Against the structure on which the magnetic orders were first compared, the lowest one's relaxation strains the crystal by up to 4.1% and shifts atoms by up to 0.18 Å.", "Without a U, the gap in r²SCAN of a compound with moments on an open d shell can be several times too narrow."]}, "run_times": {"this_property": ["r²SCAN relaxation in a fixed cell, 7 runs (36 atoms, 90 k-points, spin-polarised): from 2.1 min (1 step) to 7.5 min (6 steps) on 16 vCPUs (AMD EPYC), summing to 34 min.", "r²SCAN single point, 2 runs (18 atoms, spin-polarised): 30 s (168 k-points) and 41 s (180 k-points) on 16 vCPUs (AMD EPYC).", "r²SCAN single point with band energies, 3 runs (18 atoms, spin-polarised): from 36 s (168 k-points, bands at 97 k-points) to 63 s (180 k-points, bands at 96 k-points) on 16 vCPUs (AMD EPYC), summing to 2.6 min.", "Together these used 10 vCPU-hours."]}}